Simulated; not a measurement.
{"formula": "MnSiTe3", "space_group": "R-3", "property": "Bader charges", "method": {"name": "r²SCAN+rVV10, with Bader's analysis of the density", "program": "our DFT code", "known_error": "In our tests on over 100 crystals, our DFT code's and VASP's mean charges of an element differed by 0.01 e in the median, and by about 0.3 e at most, in perchlorates, where our DFT code's match a calculation with all the electrons."}, "notes": ["A Bader charge is not an oxidation state: in a salt it's usually smaller, and in an alloy it also counts how the atoms share the space.", "Our own script averages the atoms' charges, and gives any maximum of the density on a bond between two like atoms of a non-metal or metalloid to those atoms.", "Electrons between the atoms, as in an electride, count as an atom's unless the density has a maximum there.", "The values leave out spin–orbit coupling.", "The remaining notes are on the crystal's structure and ground state.", "r²SCAN+rVV10 can give a metal moments that are too large, or that the real one lacks, and can choose the wrong order."], "caution": "The crystal's structure or ground state is in some doubt; see the notes after the results.", "structure": {"cell": {"a": 6.856, "c": 20.711}, "sites": [["Mn", "6c", 0, 0, 0.1659], ["Si", "6c", 0, 0, 0.4446], ["Te", "18f", 0.0022, 0.3558, 0.414]], "relaxed_in": "r²SCAN+rVV10", "starting_structure": "a calculated one from the Alexandria database"}, "values": {"mean_charges_e": {"Mn": 0.96, "Si": 0.67, "Te": -0.54}, "mean_basin_volumes_Å3": {"Mn": 13.6, "Si": 16.1, "Te": 36.9}}, "ground_state": {"method": "r²SCAN+rVV10", "program": "our DFT code", "energy_above_hull_meV_per_atom": 0, "magnetic_order": "ferromagnetic"}, "notes_on_the_results": {"notes": ["The remaining notes are on the crystal's structure and ground state.", "The Mn ions lie on a symmetry axis and, by a rough count from the net moment, may have their d level partly filled. Uniform strains that split it led to no clearly lower state, but no run started from a Jahn–Teller distortion that alternates from ion to ion. So r²SCAN+rVV10 could have missed a gap that needs such a distortion, or an order of the orbitals or charges."]}, "run_times": {"this_property": ["Our DFT code, r²SCAN+rVV10 single point with Bader charges (10 atoms, 400 k-points, spin-polarised): 51 s on 16 vCPUs (AMD EPYC)."]}}